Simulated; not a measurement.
{"formula": "Rb2GdYO4", "space_group": "P-3m1", "property": "electric field gradients and quadrupole couplings", "method": {"name": "r²SCAN", "program": "dft", "known_error": "In our tests on 74 crystals, none a known magnet or with a U, 83 quadrupole couplings lay typically 10% from the measured ones, but small ones can be far off, and in four salts with nearly degenerate d orbitals Fe's Mössbauer splittings were mostly 1.6 to 3 times too large."}, "notes": ["The gradients are for atoms at rest. Vzz is the tensor's principal value of largest size. A coupling is the size of eQVzz/h, for the isotope's tabulated quadrupole moment Q (Stone, IAEA, INDC(NDS)-0833, 2021). A site's number counts its element's sites in the structure's order.", "Spin–orbit coupling is left out, which can move the gradients at and beside Gd. In our tests it moved some heavy elements' by next to nothing, and Bi's in Bi₂Se₃ by over half.", "The gradient at Gd is less sure than the known error says: in our tests on three metals, Gd's was 0.4 to 1.6 times the measured one.", "The gradients are those of the magnetic state, whose order, uneven filling of the orbitals or slight distortion can give a site a gradient or an asymmetry that the structure's symmetry forbids. Where it makes a site's atoms differ, the largest is given. An NQR line leaves out the hyperfine field of that order, which would split it.", "The remaining notes are on the crystal's structure and ground state.", "The gap in r²SCAN is typically 20 to 30% too narrow, by our tests.", "r²SCAN can choose the wrong magnetic order, or give one to a crystal that really has none."], "values": {"sites": {"Rb": {"Vzz_1e21_V_per_m2": -12.5, "asymmetry": 0.0, "Vzz_axis": "along c", "isotope": "87Rb", "quadrupole_coupling_size_MHz": 40.4, "highest_NQR_line_MHz": 20.2}, "Gd": {"Vzz_1e21_V_per_m2": 17.3, "asymmetry": 0.0, "isotope": "155Gd", "quadrupole_coupling_size_MHz": 532, "highest_NQR_line_MHz": 266}, "Y": {"Vzz_1e21_V_per_m2": 9.56, "asymmetry": 0.0}, "O1": {"Vzz_1e21_V_per_m2": 0.12, "asymmetry": 0.0, "isotope": "17O", "quadrupole_coupling_size_MHz": 0.074, "highest_NQR_line_MHz": 0.022}, "O2": {"Vzz_1e21_V_per_m2": 0.43, "asymmetry": 0.03, "isotope": "17O", "quadrupole_coupling_size_MHz": 0.266, "highest_NQR_line_MHz": 0.08}}}, "structure": {"cell": {"a": 3.509, "c": 13.025}, "sites": [["Rb", "2d", "1/3", "2/3", 0.2513], ["Gd", "1a", 0, 0, 0], ["Y", "1b", 0, 0, 0.5], ["O", "2d", "1/3", "2/3", 0.5871], ["O", "2d", "1/3", "2/3", 0.9098]], "relaxed_in": "r²SCAN", "starting_structure": "a calculated one from the Open Quantum Materials Database"}, "ground_state": {"method": "r²SCAN", "program": "dft", "energy_above_hull_meV_per_atom": 1, "magnetic_order": "antiferromagnetic"}, "run_times": {"this_property": ["r²SCAN single point with electric field gradients (16 atoms, 288 k-points, spin-polarised): 75 s on 16 vCPUs (Intel Xeon)."]}}